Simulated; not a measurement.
{"formula": "Ti3C2", "space_group": "C2/m", "property": "orbital make-up of the electronic states", "method": {"name": "r²SCAN, with Löwdin's projections of the states", "program": "our DFT code", "known_error": "In our tests on 61 crystals, our DFT code and VASP agreed within 0.05 eV on a centre and 1 point on a share nine times in ten, but another choice of orbitals often changes a share by 10 to 60% of itself, and typically moves a centre by 0.1 eV, or by 0.3 for an early metal's d and 0.7 for a metal's p."}, "notes": ["Our DFT code projects the states on free atoms' orbitals, made orthogonal by Löwdin's method, and our own script averages over energy, so counts and shares are approximate.", "A shell's centre is the mean energy of the middle 80% of its filled states, over all its element's atoms, and its marks are the means around their 10% and 90% points. Its count includes its share of the bonds, so a formally empty shell has one too.", "Energies are from the Fermi level, and states are counted down to −17 eV. A shell may have gaps between its marks, so its centre is a mean and needn't be a level. Weight in a distant band can pull a mark far out, and the centre too.", "Densities of states are of both spins, and are converged to about 5%, except beside narrow peaks and in dips. Those at the Fermi level are averaged over about 0.1 eV, so beside a steep edge they take in its tail.", "The rest of the states lies in shells that aren't named, such as most elements' outer s, or in no orbital, as between the atoms. Most metals' empty p shells aren't projected on, so their neighbours' counts and shares take in part of that weight."], "values": {"filled_shells": {"Ti 3d": {"electrons_per_atom": 2.8, "centre_eV": -2.38, "lower_mark_eV": null, "upper_mark_eV": -0.4}, "C 2p": {"electrons_per_atom": 3.4, "centre_eV": -3.31, "lower_mark_eV": -4.9, "upper_mark_eV": -2.1}}, "states_at_the_fermi_level_per_eV_per_atom": 0.42, "mean_states_per_eV_per_atom_in_ranges_from_the_fermi_level": {"−1.5 to 0 eV": 0.53, "−0.3 to 0 eV": 0.42, "0 to 0.3 eV": 0.39, "0 to 1.5 eV": 0.52}, "shares_at_the_fermi_level_percent": {"Ti 3d": 90, "C 2p": 5, "the rest": 5}, "states_at_the_fermi_level_per_eV_per_atom_of_its_element": {"Ti 3d": 0.63, "C 2p": 0.057}}, "structure": {"cell": {"a": 5.311, "b": 9.175, "c": 5.29, "beta": 109.83}, "sites": [["Ti", "4i", 0.2658, 0, 0.7571], ["Ti", "8j", 0.2473, 0.3401, 0.7666], ["C", "2a", 0, 0, 0], ["C", "2d", 0, 0.5, 0.5], ["C", "4g", 0, 0.3325, 0]], "relaxed_in": "r²SCAN", "starting_structure": "a calculated one from the Open Quantum Materials Database"}, "ground_state": {"method": "r²SCAN", "program": "our DFT code", "energy_above_hull_meV_per_atom": 0, "magnetic_order": "none"}, "notes_on_the_results": {"notes": ["Part of Ti 3d lies far down, among the s bands, which pull its lower mark down to −6.9 eV, so that isn't given as a value.", "Within 1.5 eV of the Fermi level the density of states, per eV and atom and averaged over about 0.1 eV, is highest (1.01) at −0.95 eV. It stays above half of that from −1.23 to −0.73 eV. Within 1.5 eV of the Fermi level it is lowest (0.052) at the lower end of that range."]}, "run_times": {"this_property": ["Our DFT code, r²SCAN single point with density of states (10 atoms, 448 k-points, 2,925-point k-mesh for the density of states): 28 s on 16 vCPUs (AMD EPYC)."]}}